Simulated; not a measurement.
{"formula": "C15H15Cl5Cu5N3S3", "space_group": "Cm", "property": "surface energy and band edges", "of": {"face": "(1 0 0)", "terminations": ["2 Cl (out of H2Cl2), with Cu2Cl (out of Cu2H2Cl) at 1.83 Å, 4 H at 2.33 Å, 4 C at 2.95 Å, Cu (out of CuNH2) at 3.58 Å, C2N2H2 at 3.75 Å, 2 S at 3.89 Å and 4 C at 4.55 Å beneath it as cut", "H, with NH2 (out of CuNH2) at 0.74 Å, 2 C at 1.16 Å, 2 C at 2.11 Å, 2 H (out of Cu2H2Cl) at 2.44 Å, CCl2 at 2.58 Å, Cu2S at 3.85 Å, 2 H at 4.10 Å, 2 H (out of H2Cl2) at 4.26 Å and 4 C at 4.80 Å beneath it as cut"]}, "method": {"name": "r²SCAN+rVV10 on a slab", "program": "dft"}, "notes": ["The cut isn't flat, but goes round some atoms.", "The cut breaks only hydrogen bonds, 1.8 H···Cl (2.36 Å) per nm², for the two new faces together.", "The slab's two sides differ, so its energy and stress are their means, and any pair of numbers is in the order of the terminations.", "The slab is bare and stoichiometric. A learned potential (PET-OMat) chose its cut.", "The remaining notes are on the crystal's structure and ground state.", "r²SCAN binds monovalent Cu in halides too weakly against divalent Cu and the metal, by 0.3 to 0.5 eV for each Cu atom in our tests against measurement. So it makes the real CuCl, CuBr and CuI unstable, and halides with less Cu too stable.", "r²SCAN+rVV10 puts Cu's and Ag's filled d levels too high, so such a compound's gap is typically 0.6 to 1.1 eV too narrow, and can close."], "caution": "Some of these results are doubtful; see the notes after them.", "values": {"mean_surface_energy_J_per_m2": null, "ionisation_energy_eV": null, "electron_affinity_eV": null}, "structure": {"cell": {"a": 10.654, "b": 20.522, "c": 5.275, "beta": 107}, "sites": [["N", "2a", 0, 0, 0], ["N", "4b", 0.0169, 0.2301, 0.3301], ["H", "2a", 0.0693, 0, 0.9009], ["H", "4b", 0.0181, 0.1909, 0.4514], ["H", "4b", 0.1515, 0.1851, 0.1748], ["H", "4b", 0.1674, 0.281, 0.8933], ["H", "4b", 0.3294, 0.3949, 0.2508], ["H", "4b", 0.3806, 0.123, 0.1966], ["H", "4b", 0.3814, 0.2226, 0.4742], ["H", "4b", 0.4954, 0.3997, -0.0033], ["Cu", "2a", 0.5032, 0, 0.061], ["Cu", "4b", 0.1904, 0.4086, 0.6488], ["Cu", "4b", 0.3326, 0.0626, 0.6409], ["C", "2a", 0.8156, 0, 0.2699], ["C", "4b", 0.0257, 0.3373, 0.0257], ["C", "4b", 0.0952, 0.2291, 0.1712], ["C", "4b", 0.1017, 0.282, 0.0162], ["C", "4b", 0.3625, 0.4413, 0.1962], ["C", "4b", 0.4409, 0.2182, 0.3404], ["C", "4b", 0.4424, 0.1643, 0.1883], ["C", "4b", 0.4554, 0.4427, 0.0619], ["S", "2a", 0.694, 0, 0.4351], ["S", "4b", 0.0338, 0.4074, 0.8429], ["Cl", "2a", 0.33, 0, 0.2697], ["Cl", "4b", 0.1519, 0.1054, 0.6812], ["Cl", "4b", 0.3167, 0.3226, 0.6618]], "relaxed_in": "r²SCAN+rVV10", "starting_structure": "a measured one from the Crystallography Open Database", "slab": {"atoms": 184, "thickness_A": 20.4, "surface_cell": {"a": 5.27, "b": 20.52, "gamma": 90.0}}}, "ground_state": {"method": "r²SCAN+rVV10", "program": "dft", "energy_above_hull_meV_per_atom": 190, "magnetic_order": "none"}, "notes_on_the_results": {"notes": ["As cut, the slab seems to have an electric field inside, from a polar cut or from charge that passes between its sides, and it wasn't relaxed. Another termination of this face needn't have one. Such a field tilts a slab's levels, and makes its energy depend on its thickness. So its figures are unreliable, and none is given as a value.", "The remaining notes are on the crystal's structure and ground state.", "Its volume ends 6% smaller than in the measured structure from which it began. The calculation leaves out thermal and zero-point expansion."], "on_the_method": {"known_error": "None applies, since it gives no value."}}, "run_times": {"this_property": ["The learned potential PET-OMat, first guess at the structure, which DFT may not use (46 atoms): 23 s on 4 vCPUs (AMD EPYC).", "The learned potential PET-OMat, screening and relaxations of candidate slabs, 8 runs: from 7 s (at most 128 atoms) to 12 min (at most 200 atoms, 11 faces) on 16 vCPUs, summing to 42 min.", "r²SCAN+rVV10 single point, 23 runs: from 9 s (46 atoms, 24 k-points) to 17 min (276 atoms, 25 k-points, cell with vacuum) on 16 vCPUs, summing to 77 min.", "r²SCAN+rVV10 relaxation in a fixed cell, 2 runs (8 k-points, cell with vacuum): 76 s (138 atoms, 11 steps) and 1.8 min (92 atoms, 15 steps) on 16 vCPUs (AMD EPYC).", "r²SCAN+rVV10 single point with band energies, 3 runs: from 8 s (46 atoms, 12 k-points, bands at 1 k-point) to 3.8 min (138 atoms, 8 k-points, bands at 22 k-points, cell with vacuum) on 16 vCPUs, summing to 4.2 min.", "HSE06 single point with band energies (46 atoms, 20 k-points, bands at 2 k-points): 61 s on 32 vCPUs (Intel Xeon).", "HSE06 single point (92 atoms, 6 k-points, cell with vacuum): 4.4 min on 16 vCPUs (Intel Xeon).", "Together these used 35 vCPU-hours.", "These runs were for 8 cuts of its faces together."]}}